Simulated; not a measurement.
{"formula": "URhGeO", "space_group": "P4/nmm", "property": "magnetic ground state among collinear orders", "method": {"name": "r²SCAN", "program": "dft", "known_error": "On compounds of Ce, Yb and the actinides in our tests, it told rightly whether a magnet has a net moment or is an antiferromagnet in 29 of 41, and gave moments to 30 of 43 that have no magnetic order. Its competing phases and elements may have used any of our builds. Put on one zero, their energies agreed within 0.13 meV per atom in nine of ten, but about one magnetic run in fifty ended in another state."}, "notes": ["The moments are spins alone, and a site's is that within a sphere whose radius is about 0.4 of its atom's shortest bond.", "The values with spin–orbit coupling rest on a further run, with no atom moved and the spins started along c. All the others leave it out. A small change in an actinide's spin doesn't show that the coupling matters little.", "The polarisation is averaged over about 0.1 eV.", "A partly filled 5f shell has several states in r²SCAN, and a calculation can end in one that is up to 0.1 eV per atom above the lowest, with another gap and another ranking of the magnetic orders. In our tests, r²SCAN's volumes for metals with moments on uranium ran from 4% too small to 7% too large.", "The moments on uranium are the spins alone, without the orbital moment, which opposes the spin and is usually as large or larger. The real moments on uranium, and their order, may be quite different, and in many such metals they vanish.", "DFT can miss strong correlation in the 5f bands of uranium, so the real states at the Fermi level may be quite different.", "r²SCAN can give a metal moments that are too large, or that the real one lacks, and can choose the wrong order."], "caution": "Some of these results are doubtful; see the notes after them.", "structure": {"origin_choice": 2, "cell": {"a": 4.038, "c": 8.182}, "sites": [["U", "2c", 0.25, 0.25, 0.3538], ["Rh", "2a", 0.75, 0.25, 0], ["Ge", "2c", 0.25, 0.25, 0.8363], ["O", "2b", 0.75, 0.25, 0.5]], "relaxed_in": "r²SCAN", "starting_structure": "a calculated one from the Alexandria database"}, "values": {"magnetic_order": "ferromagnetic", "kind_of_order_is_decided_in_this_method": false, "net_moment_μB_per_formula_unit": 2.55, "magnetisation_T": 0.45, "site_moments_μB": {"U": 2.04, "Rh": 0.05, "O": -0.06}, "spin_polarisation_at_fermi_level_percent": 69, "with_spin_orbit": {"sizes_of_spin_moments_μB": {"U": 1.88}, "net_spin_moment_μB_per_formula_unit": 2.4}, "without_it_on_the_same_k_points": {"sizes_of_spin_moments_μB": {"U": 2.04}, "net_spin_moment_μB_per_formula_unit": 2.59}, "list_of_orders_from_another_structure_or_filling": [{"order": "spins opposed in 1/4 of the U–U pairs at 3.71 Å, half at 4.03 Å and 1/4 at 6.43 Å", "energy_meV_per_magnetic_atom": -85}, {"order": "spins opposed in half of the U–U pairs at 3.71 Å, half at 4.03 Å and half at 6.43 Å", "energy_meV_per_magnetic_atom": -61}, {"order": "spins opposed in 1/4 of the U–U pairs at 3.71 Å, half at 4.03 Å and 3/4 at 6.43 Å", "energy_meV_per_magnetic_atom": -59}, {"order": "spins opposed in half of the U–U pairs at 3.71 Å, 3/4 at 4.03 Å and half at 6.43 Å", "energy_meV_per_magnetic_atom": -58}, {"order": "parallel spins", "energy_meV_per_magnetic_atom": 0}, {"order": "spins opposed in all of the U–U pairs at 3.71 Å, none at 4.03 Å and all at 6.43 Å", "energy_meV_per_magnetic_atom": 87}]}, "ground_state": {"method": "r²SCAN", "program": "dft", "energy_above_hull_meV_per_atom": 22}, "notes_on_the_results": {"notes": ["By their coarse meshes of k-points, the list's energies can be several meV off.", "The magnetic order is undecided, since the lowest states are too close to rank with confidence. One of them has opposed spins and no net moment, and the values are for another.", "This is the lowest state found from ten collinear starts. The list's distances and energies, per U, are from rougher runs with fewer k-points, on the structure to which parallel spins first relaxed. With the two compared states relaxed and with the full k-points, the best other state lies 1.8 meV per U higher. The list leaves out further states, from −40 up.", "Parallel spins gain 91 meV per U by a distortion that changes the crystal's symmetry, to which an opposed order led, and the comparison allows for that. Much of that gain may come from another filling of the f orbitals, and not from the atoms' moves.", "A distortion to a lower symmetry strains the crystal by up to 0.4%, which is averaged out in the structure that is given.", "The list is from before parallel spins gained 91 meV per U, so its differences hold much of that gain, and aren't couplings of the spins."]}}